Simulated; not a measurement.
{"molecule": "Ta(O)H2", "what": "How dihydridooxotantalum ionises, takes up an electron and breaks into ions, in the gas", "formula": "H2OTa", "about": "Each species is calculated as one molecule in vacuum, in its lowest form found. Molecules are chosen to fill series, and some have never been made.", "series": ["The ions of M(O)H2, in the gas", "The ions of Ta(O)X2, in the gas", "The ions of Ta(O)Hₙ, in the gas", "Ions by the loss of O from M(O)H2, in the gas", "Ions by the loss of O from Ta(O)X2, in the gas", "Ions by the loss of O from Ta(O)Hₙ, in the gas", "Ions by the loss of H from M(O)H2, in the gas", "Ions by the loss of X from Ta(O)X2, in the gas", "Ions by the loss of H from Ta(O)Hₙ, in the gas"], "method": {"program": "PySCF 2.15.1, with density fitting. Our own code converges most of its orbitals, by direct minimisation, moves the atoms, and does some of its sums in a faster order.", "structures": "Relaxed in ωB97X-D3(BJ) and def2-TZVP (def2-SVP on C and H past 12 atoms), with core potentials beyond Kr, and with diffuse s and p functions for an anion. Differences of its forces gave the harmonic vibrations. Hirshfeld's charges and spins rest on spherical, spin-restricted Hartree–Fock atoms in their ground configurations, with fractional fillings.", "search": "A neutral's shapes, conformers and spins were searched with the learned potential OrbMol-v2, and then with DFT. Each ion was relaxed in its likely spins, first in def2-SVP, from the neutral's structure, from forms that the potential proposed and, with up to 8 atoms, from stretched and bent ones. It's the lowest form that any start reached, even if its bonds changed. Other isomers weren't searched for, and may lie lower.", "energies": "Differences of single points on those structures, with all electrons and scalar relativity (X2C), in x2c-TZVPPall with diffuse s, p and d functions (on H, x2c-TZVPall with a diffuse s). Each electronic state is the lowest found in ωB97X-D3(BJ), and the other methods start from it. Open shells are unrestricted, and so is a singlet where that was found to lower it. The main method is ωB97M-V, whose VV10 term is added after convergence, and B2GP-PLYP is a double hybrid. Each species has the spin that is lowest in ωB97M-V, unless all three other functionals put another lower. PBE0, and r²SCAN more so, tend to spread a hole or an extra electron too widely, which makes such ions too stable. An anion counts only if it holds its electron, in ωB97M-V and at its own structure, since the energy of one that doesn't depends on the basis.", "CCSD(T)": "On BHandHLYP's determinant of the same state, in x2c-QZVPPall with diffuse s to f functions (on H, x2c-TZVPPall with diffuse s and p). The empty orbitals are cut to the natural ones with fillings over about 10⁻⁴, and MP2 adds the rest. The valence is correlated, with the outer core of groups 1 to 12 and the filled d shell of groups 13 and 14. It isn't extrapolated to a complete basis.", "shared_terms": "Every method's value includes the same spin–orbit shift, from two-component X2C with Boettger's screening, in a split-valence basis, with 30% exact and 70% non-collinear Slater exchange, whose spin part is scaled where a transition metal's spin would otherwise change. In tests that scaling itself lowered a state by up to 0.14 eV (2% of an ionisation energy), and which states had it isn't recorded. The shift can also miss much of a degenerate level's lowering, which matters most in small radicals of heavy metals. Adiabatic values and thresholds are for 0 K, with the same unscaled zero-point energies. Vertical ones have none. An affinity is positive where the anion lies below the neutral.", "neutrals_whose_search_was_refined_in_PBE0-D3(BJ)_in_dft": ["Ta(O)H2", "TaH2"]}, "checks_against_measurements": ["On 24 measured vertical ionisation energies of transition metals' compounds (d⁰ and d¹⁰ halides and oxides, metallocenes and two carbonyls), ωB97M-V is off by a mean of 0.22 eV (2.3%), which passes the limit of 5% that was set beforehand, as do its trends. It had no case like this one, so this counts as unchecked.", "On 23 measured adiabatic ionisation energies of transition metals' compounds (small oxides, carbonyls, Cp compounds and three monofluorides), ωB97M-V is off by a mean of 0.22 eV (2.9%), which passes the limit of 5% that was set beforehand, as do its trends. It had no case like this one, so this counts as unchecked.", "On 36 measured adiabatic electron affinities of transition metals' compounds (mostly oxides and carbonyls, with only two halides), ωB97M-V is off by a mean of 0.20 eV (9.8%), which passes the limit of 12% that was set beforehand, as do its trends. It had no case like this one, so this counts as unchecked.", "On 14 measured vertical detachment energies (two thirds of them of metal halides' closed-shell anions), ωB97M-V is off by a mean of 0.13 eV (2.7%), but that is too few to judge. It gave no value for 1 more. Its mean signed error is -2.0%, and its largest is 0.22 eV. Its differences between related molecules are 17% off, and 5 of the 5 that are clearly not zero have the right sign. The other methods' mean errors are PBE0-D3(BJ) 11.1% on 14, r²SCAN-D4 15.0% on 14, B2GP-PLYP-D3(BJ) 5.4% on 14, CCSD(T) 1.2% on 14.", "On 16 measured thresholds of dissociative ionisation (of halomethanes, three hydrides and three carbonyls), ωB97M-V is off by a mean of 0.25 eV (2.1%), which passes the limit of 3% that was set beforehand, as do its trends. It had no case like this one, so this counts as unchecked.", "Vertical affinities and the other thresholds have no check of their own."], "check_of_the_search": "120 of these molecules, of up to 25 atoms, were drawn at random and calculated again from other starts, with twice the search. Of 63 main-group ones, 59 kept their ionisation energies and adiabatic affinity within 0.05 eV (about 0.5% of an ionisation energy), and in 1 a value changed by over 0.2 eV or only one search found the ion. Of 57 with a transition metal, 54 kept their ionisation energies and adiabatic affinity within 0.05 eV (about 0.5% of an ionisation energy), and in none a value changed by over 0.2 eV or only one search found the ion.", "check_in_a_second_code": "Psi4 1.11 repeated ωB97M-V's single points for 56 small molecules drawn at random, from its own first guess and with no search for the electronic state. Of 99 adiabatic ionisation energies and affinities, 88 agree within 0.02 eV (about 0.2% of an ionisation energy, or 1% of an affinity), and 9 differ by over 0.1 eV. In 8 of those Psi4's total energies are the higher, as they would be if it stopped in a higher state. The median difference is 0.3 meV. ", "doubts": ["Some of these results are doubtful; see the notes after them."], "ionisation": {"vertical_ionisation_energy": {"eV": {"ωB97M-V": 8.52, "PBE0-D3(BJ)": 8.55, "r²SCAN-D4": 8.61, "B2GP-PLYP-D3(BJ)": 8.4, "CCSD(T)": 8.39}, "agreement": "They agree on its sign, and span 0.22 eV (3% of ωB97M-V's).", "of_which_eV": {"spin–orbit": 0.03}}, "adiabatic_ionisation_energy": {"eV": {"ωB97M-V": 8.18, "PBE0-D3(BJ)": 8.18, "r²SCAN-D4": 8.24, "B2GP-PLYP-D3(BJ)": 8.05, "CCSD(T)": 8.07}, "agreement": "They agree on its sign, and span 0.19 eV (2% of ωB97M-V's).", "of_which_eV": {"zero-point": 0.03, "spin–orbit": 0.02}}, "the_ion's_relaxation_from_the_neutral's_structure_in_ωB97M-V_eV": -0.36, "the_orbital_that_is_emptied_in_ωB97M-V": {"percent_on": {"Ta 5d": 72, "Ta 6s": 21, "beyond the free atoms' filled and partly filled shells": 6}, "rms_radius_Å": 1.4, "without_that_electron_it_is_a": "singlet"}}, "attachment": {"vertical_electron_affinity": {"eV": {"ωB97M-V": 1.02, "PBE0-D3(BJ)": 1.01, "r²SCAN-D4": 1.01, "B2GP-PLYP-D3(BJ)": 0.91, "CCSD(T)": 1.05}, "agreement": "They agree on its sign, and span 0.14 eV (14% of ωB97M-V's).", "of_which_eV": {"spin–orbit": 0.1}}, "adiabatic_electron_affinity": {"eV": {"ωB97M-V": 1.3, "PBE0-D3(BJ)": 1.23, "r²SCAN-D4": 1.3, "B2GP-PLYP-D3(BJ)": 1.2, "CCSD(T)": 1.34}, "agreement": "They agree on its sign, and span 0.14 eV (11% of ωB97M-V's).", "of_which_eV": {"zero-point": 0.07, "spin–orbit": 0.09}}, "anion's_vertical_detachment_energy": {"eV": {"ωB97M-V": 1.5, "PBE0-D3(BJ)": 1.49, "r²SCAN-D4": 1.57, "B2GP-PLYP-D3(BJ)": 1.38, "CCSD(T)": 1.49}, "agreement": "They agree on its sign, and span 0.19 eV (13% of ωB97M-V's).", "of_which_eV": {"spin–orbit": 0.09}}, "the_ion's_relaxation_from_the_neutral's_structure_in_ωB97M-V_eV": -0.22, "the_extra_electron's_orbital_in_the_relaxed_anion_in_ωB97M-V": {"percent_on": {"Ta 5d": 72, "Ta 6s": 25}, "rms_radius_Å": 1.7, "note": "One of the two states is a broken-symmetry singlet, which can make this orbital too local.", "without_that_electron_it_is_a": "doublet"}}, "breaking": {"a_threshold_is": "The least energy that an electron has to bring, for two parts at rest in their lowest forms. An ion can appear later than that, since no barrier or rate of breaking is calculated, and attachment happens only at the molecule's resonances, which aren't calculated either. A negative threshold means that the step gives out energy. To break a bond into neutrals or an ion pair, an electron usually has to excite the molecule first, which can take several eV more than the energy given. Only the breaks that are listed were calculated, and another, such as one within a ligand or the loss of H2 or HX, may need less.", "breaks": [{"parts": [{"species": "TaH2", "name": "tantalum dihydride", "spins": {"TaH2": "quartet", "TaH2⁺": "triplet", "TaH2⁻": "triplet"}, "in_ωB97M-V_eV": {"adiabatic ionisation energy": 7.34, "adiabatic electron affinity": 0.91}}, {"species": "O", "name": "oxygen atom", "spins": {"O": "triplet", "O⁺": "quartet", "O⁻": "doublet"}, "in_ωB97M-V_eV": {"adiabatic ionisation energy": 13.79, "adiabatic electron affinity": 1.47}}], "thresholds": [{"bond dissociation energy at 0 K": "Ta(O)H2 → TaH2 + O", "eV": {"ωB97M-V": 8.4, "PBE0-D3(BJ)": 8.29, "r²SCAN-D4": 8.6, "B2GP-PLYP-D3(BJ)": 8.72, "CCSD(T)": 8.6}, "agreement": "They agree on its sign, and span 0.43 eV (5% of ωB97M-V's).", "of_which_eV": {"zero-point": -0.15, "spin–orbit": -0.05}}, {"dissociative ionisation": "e⁻ + Ta(O)H2 → TaH2⁺ + O + 2 e⁻", "eV": {"ωB97M-V": 15.75, "PBE0-D3(BJ)": 15.75, "r²SCAN-D4": 16.08, "B2GP-PLYP-D3(BJ)": 16.02, "CCSD(T)": 15.96}, "agreement": "They agree on its sign, and span 0.33 eV (2% of ωB97M-V's).", "of_which_eV": {"zero-point": -0.11, "spin–orbit": -0.06}, "dissociation_energy_of_Ta(O)H2⁺_into_these_in_ωB97M-V_eV": 7.57}, {"dissociative ionisation": "e⁻ + Ta(O)H2 → TaH2 + O⁺ + 2 e⁻", "eV": {"ωB97M-V": 22.19, "PBE0-D3(BJ)": 22.12, "r²SCAN-D4": 22.29, "B2GP-PLYP-D3(BJ)": 22.37, "CCSD(T)": 22.11}, "agreement": "They agree on its sign, and span 0.26 eV (1% of ωB97M-V's).", "of_which_eV": {"zero-point": -0.15, "spin–orbit": -0.05}, "dissociation_energy_of_Ta(O)H2⁺_into_these_in_ωB97M-V_eV": 14.01}, {"dissociative attachment": "e⁻ + Ta(O)H2 → TaH2⁻ + O", "eV": {"ωB97M-V": 7.49, "PBE0-D3(BJ)": 7.5, "r²SCAN-D4": 7.82, "B2GP-PLYP-D3(BJ)": 7.9, "CCSD(T)": 7.55}, "agreement": "They agree on its sign, and span 0.41 eV (5% of ωB97M-V's).", "of_which_eV": {"zero-point": -0.18, "spin–orbit": -0.21}, "dissociation_energy_of_Ta(O)H2⁻_into_these_in_ωB97M-V_eV": 8.79}, {"dissociative attachment": "e⁻ + Ta(O)H2 → TaH2 + O⁻", "eV": {"ωB97M-V": 6.93, "PBE0-D3(BJ)": 6.93, "r²SCAN-D4": 7.11, "B2GP-PLYP-D3(BJ)": 7.34, "CCSD(T)": 7.21}, "agreement": "They agree on its sign, and span 0.41 eV (6% of ωB97M-V's).", "of_which_eV": {"zero-point": -0.15, "spin–orbit": -0.05}, "dissociation_energy_of_Ta(O)H2⁻_into_these_in_ωB97M-V_eV": 8.23}, {"ion pair": "e⁻ + Ta(O)H2 → TaH2⁺ + O⁻ + e⁻", "eV": {"ωB97M-V": 14.28, "PBE0-D3(BJ)": 14.39, "r²SCAN-D4": 14.59, "B2GP-PLYP-D3(BJ)": 14.64, "CCSD(T)": 14.56}, "agreement": "They agree on its sign, and span 0.36 eV (3% of ωB97M-V's).", "of_which_eV": {"zero-point": -0.11, "spin–orbit": -0.06}}]}, {"parts": [{"species": "Ta(O)H", "name": "hydridooxotantalum", "spins": {"Ta(O)H": "triplet", "Ta(O)H⁺": "doublet", "Ta(O)H⁻": "doublet"}, "in_ωB97M-V_eV": {"adiabatic ionisation energy": 7.74, "adiabatic electron affinity": 1.37}}, {"species": "H", "name": "hydrogen atom", "spins": {"H": "doublet", "H⁺": "singlet", "H⁻": "singlet"}, "in_ωB97M-V_eV": {"adiabatic ionisation energy": 13.45, "adiabatic electron affinity": 0.76}}], "thresholds": [{"bond dissociation energy at 0 K": "Ta(O)H2 → Ta(O)H + H", "eV": {"ωB97M-V": 3.33, "PBE0-D3(BJ)": 3.14, "r²SCAN-D4": 3.22, "B2GP-PLYP-D3(BJ)": 3.24, "CCSD(T)": 3.3}, "agreement": "They agree on its sign, and span 0.19 eV (6% of ωB97M-V's).", "of_which_eV": {"zero-point": -0.19, "spin–orbit": -0.01}}, {"dissociative ionisation": "e⁻ + Ta(O)H2 → Ta(O)H⁺ + H + 2 e⁻", "eV": {"ωB97M-V": 11.06, "PBE0-D3(BJ)": 10.96, "r²SCAN-D4": 11.06, "B2GP-PLYP-D3(BJ)": 10.86, "CCSD(T)": 10.94}, "agreement": "They agree on its sign, and span 0.20 eV (2% of ωB97M-V's).", "of_which_eV": {"zero-point": -0.17, "spin–orbit": -0.02}, "dissociation_energy_of_Ta(O)H2⁺_into_these_in_ωB97M-V_eV": 2.88}, {"dissociative ionisation": "e⁻ + Ta(O)H2 → Ta(O)H + H⁺ + 2 e⁻", "eV": {"ωB97M-V": 16.78, "PBE0-D3(BJ)": 16.78, "r²SCAN-D4": 16.83, "B2GP-PLYP-D3(BJ)": 16.82, "CCSD(T)": 16.9}, "agreement": "They agree on its sign, and span 0.12 eV (1% of ωB97M-V's).", "of_which_eV": {"zero-point": -0.19, "spin–orbit": -0.01}, "dissociation_energy_of_Ta(O)H2⁺_into_these_in_ωB97M-V_eV": 8.6}, {"dissociative attachment": "e⁻ + Ta(O)H2 → Ta(O)H⁻ + H", "eV": {"ωB97M-V": 1.96, "PBE0-D3(BJ)": 1.92, "r²SCAN-D4": 2.03, "B2GP-PLYP-D3(BJ)": 2.03, "CCSD(T)": 1.81}, "agreement": "They agree on its sign, and span 0.22 eV (11% of ωB97M-V's).", "of_which_eV": {"zero-point": -0.22, "spin–orbit": -0.08}, "dissociation_energy_of_Ta(O)H2⁻_into_these_in_ωB97M-V_eV": 3.26}, {"dissociative attachment": "e⁻ + Ta(O)H2 → Ta(O)H + H⁻", "eV": {"ωB97M-V": 2.56, "PBE0-D3(BJ)": 2.56, "r²SCAN-D4": 2.54, "B2GP-PLYP-D3(BJ)": 2.74, "CCSD(T)": 2.58}, "agreement": "They agree on its sign, and span 0.20 eV (8% of ωB97M-V's).", "of_which_eV": {"zero-point": -0.19, "spin–orbit": -0.01}, "dissociation_energy_of_Ta(O)H2⁻_into_these_in_ωB97M-V_eV": 3.86}, {"ion pair": "e⁻ + Ta(O)H2 → Ta(O)H⁺ + H⁻ + e⁻", "eV": {"ωB97M-V": 10.3, "PBE0-D3(BJ)": 10.38, "r²SCAN-D4": 10.38, "B2GP-PLYP-D3(BJ)": 10.35, "CCSD(T)": 10.22}, "agreement": "They agree on its sign, and span 0.16 eV (2% of ωB97M-V's).", "of_which_eV": {"zero-point": -0.17, "spin–orbit": -0.02}}]}], "notes": ["In ωB97M-V the lowest dissociative ionisation here is e⁻ + Ta(O)H2 → Ta(O)H⁺ + H + 2 e⁻, at 11.06 eV. It's the lowest in the other methods too.", "In ωB97M-V the lowest dissociative attachment here is e⁻ + Ta(O)H2 → Ta(O)H⁻ + H, at 1.96 eV. It's the lowest in the other methods too."]}, "structures": [{"species": "Ta(O)H2", "spin": "doublet", "⟨S²⟩_in_ωB97M-V": 0.75, "in_ωB97X-D3(BJ)": {"parts": [{"part": "Ta", "count": 1, "Hirshfeld_charge_e": 0.66, "Hirshfeld_spin": 1.0}, {"part": "O", "count": 1, "distances_Å": {"Ta–O": 1.694}, "Hirshfeld_charge_e": -0.37, "Hirshfeld_spin": -0.01}, {"part": "H", "count": 2, "distances_Å": {"Ta–H": 1.793}, "Hirshfeld_charge_e": -0.14, "Hirshfeld_spin": 0.01}], "angles_degrees": {"H–Ta–H": [119], "H–Ta–O": [107]}, "zero_point_energy_eV": 0.405, "harmonic_wavenumbers_cm⁻¹": "481 579 711 1055 1840 1862", "atoms_Å": "Ta 0.000 0.000 0.000; O 0.545 -1.545 -0.433; H -1.396 0.371 -1.062; H 1.429 1.082 -0.037"}}, {"species": "Ta(O)H2⁺", "spin": "singlet", "spins_relaxed": ["singlet", "triplet"], "electronic_energies_of_other_low_spins_over_this_one_eV": {"triplet": {"ωB97M-V": 0.17, "PBE0-D3(BJ)": 0.19, "r²SCAN-D4": 0.31, "B2GP-PLYP-D3(BJ)": 0.56}}, "starts_relaxed": {"by the learned potential": 40, "by DFT": 17}, "in_ωB97X-D3(BJ)": {"parts": [{"part": "Ta", "count": 1, "Hirshfeld_charge_e": 1.28}, {"part": "O", "count": 1, "distances_Å": {"Ta–O": 1.659}, "Hirshfeld_charge_e": -0.22}, {"part": "H", "count": 2, "distances_Å": {"Ta–H": 1.733}, "Hirshfeld_charge_e": -0.03}], "angles_degrees": {"H–Ta–H": [101], "H–Ta–O": [98]}, "zero_point_energy_eV": 0.439, "harmonic_wavenumbers_cm⁻¹": "518 664 687 1133 2027 2045", "atoms_Å": "Ta 0.000 0.000 0.000; O 0.609 -1.359 -0.730; H -1.131 0.442 -1.235; H 1.322 1.062 -0.353"}}, {"species": "Ta(O)H2⁻", "spin": "singlet", "⟨S²⟩_in_ωB97M-V": 0.39, "spins_relaxed": ["singlet", "triplet"], "electronic_energies_of_other_low_spins_over_this_one_eV": {"triplet": {"ωB97M-V": 0.01, "PBE0-D3(BJ)": -0.08, "r²SCAN-D4": 0.03, "B2GP-PLYP-D3(BJ)": 0.05}}, "starts_relaxed": {"by the learned potential": 40, "by DFT": 16}, "in_ωB97X-D3(BJ)": {"parts": [{"part": "Ta", "count": 1, "Hirshfeld_charge_e": -0.03, "Hirshfeld_spin": 0.0}, {"part": "O", "count": 1, "distances_Å": {"Ta–O": 1.733}, "Hirshfeld_charge_e": -0.5, "Hirshfeld_spin": 0.0}, {"part": "H", "count": 2, "distances_Å": {"Ta–H": 1.863}, "Hirshfeld_charge_e": -0.24, "Hirshfeld_spin": 0.0}], "angles_degrees": {"H–Ta–H": [135], "H–Ta–O": [112]}, "zero_point_energy_eV": 0.336, "harmonic_wavenumbers_cm⁻¹": "218 500 585 970 1540 1602", "atoms_Å": "Ta 0.000 0.000 0.000; O 1.189 -0.875 -0.907; H 0.765 1.094 1.300; H -1.739 -0.378 -0.554"}}], "notes_on_the_results": {"doubts": ["CCSD(T) is unsure, since its triples move it by 0.62 eV for e⁻ + Ta(O)H2 → TaH2 + O⁺ + 2 e⁻ (and over 0.6 eV for 1 more threshold).", "The methods disagree on the spin of Ta(O)H2⁻: the triplet is lower in PBE0-D3(BJ), by up to 0.08 eV. The relaxed Ta(O)H2⁻ is taken as the singlet in every method.", "In ωB97M-V, Ta(O)H2⁻ is a mixture of spins (⟨S²⟩ is 0.39, against 0.00 for a pure singlet), and no energy is corrected for that.", "The doublet of TaH2 lies too close to its quartet to be sure of its spin.", "The methods disagree on the spin of TaH2⁻: the quintet is lower in PBE0-D3(BJ) and r²SCAN-D4, by up to 0.20 eV. The relaxed TaH2⁻ is taken as the triplet in every method.", "In the reference determinant of B2GP-PLYP-D3(BJ), TaH2⁻ is a mixture of spins (⟨S²⟩ is 2.36, against 2.00 for a pure triplet), which makes B2GP-PLYP-D3(BJ) less sure.", "The singlet of Ta(O)H lies too close to its triplet to be sure of its spin.", "The quartet of Ta(O)H⁺ lies too close to its doublet to be sure of its spin.", "In the reference determinant of CCSD(T), Ta(O)H⁻ is a mixture of spins (⟨S²⟩ is 1.00, against 0.75 for a pure doublet), which makes CCSD(T) and B2GP-PLYP-D3(BJ) less sure.", "In ωB97M-V, Ta(O)H2⁻ at the neutral's structure is a mixture of spins (⟨S²⟩ is 0.40, against 0.00 for a pure singlet), and no energy is corrected for that."]}, "run_times": ["ωB97X-D3(BJ) relaxations of a neutral species, with its vibrations, and its single points in four functionals and with spin–orbit coupling, and its ions at that structure, its Hartree–Fock orbitals and its dipole in small fields, in PySCF, 5 runs (1 to 4 atoms): 6 to 422 s each on 4 vCPUs (AMD EPYC).", "CCSD(T) in a quadruple-zeta basis, in PySCF, 3 runs (4 atoms): 47 to 218 s each on 8 vCPUs (AMD EPYC).", "search over the ions' shapes, conformers and spins, with the learned potential OrbMol-v2, 3 runs (3 to 4 atoms): 22 to 31 s each on 4 vCPUs (AMD EPYC).", "ωB97X-D3(BJ) relaxations of a cation, with its vibrations, and its single points in four functionals and with spin–orbit coupling, in PySCF, 5 runs (1 to 4 atoms): 4 to 345 s each on 4 vCPUs (AMD EPYC).", "ωB97X-D3(BJ) relaxations of an anion, with its vibrations, and its single points in four functionals and with spin–orbit coupling, in PySCF, 5 runs (1 to 4 atoms): 4 to 438 s each on 4 vCPUs (AMD EPYC, Intel Xeon).", "CCSD(T) in a quadruple-zeta basis, in PySCF, 12 runs (1 to 3 atoms): 4 to 273 s each on 4 vCPUs (AMD EPYC).", "search over shapes, conformers and spins, with the learned potential OrbMol-v2 (3 atoms): 14 s on 4 vCPUs (AMD EPYC).", "a repeat of two charges' ωB97M-V single points, for the orbital between them, in PySCF, 2 runs (4 atoms): 32 to 54 s each on 4 vCPUs (AMD EPYC)."]}